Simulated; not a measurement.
{"formula": "LaY3Mg4", "space_group": "P4/mmm", "property": "magnetic moments under pressure", "method": {"name": "r²SCAN, from cells of slightly less and more volume with the shape and atoms relaxed, at 0 K", "program": "dft", "known_error": "In our tests of r²SCAN on three strongly magnetic metals, the net moment's fall with pressure was within 12% of the measured one in two of them, but three times too small in YFe₂, and in 29 crystals whose d ln m/d ln V was 1 or more, another meta-GGA found no magnetic order in half, and typically differed by a factor of two in the rest."}, "caution": "The crystal's structure or ground state is in some doubt; see the notes after the results.", "structure": {"cell": {"a": 5.435, "c": 7.75}, "sites": [["La", "1a", 0, 0, 0], ["Y", "1b", 0, 0, 0.5], ["Y", "1c", 0.5, 0.5, 0], ["Y", "1d", 0.5, 0.5, 0.5], ["Mg", "4i", 0, 0.5, 0.2584]], "relaxed_in": "r²SCAN", "starting_structure": "a calculated one from the Alexandria database"}, "values": {"log_moment_slope_with_log_volume": 1.5, "hydrostatic_bulk_modulus_GPa": 40.0}, "ground_state": {"method": "r²SCAN", "program": "dft", "energy_above_hull_meV_per_atom": 6, "magnetic_order": "ferrimagnetic"}, "notes_on_the_results": {"notes": ["With 2% less and more volume (steps of 0.02 in ln V), and the shape and atoms relaxed, in the same magnetic order, the pressure changes by +0.83 and −0.77 GPa, which is a bulk modulus of 40.0 GPa. Each 1% of volume changes a by 0.34% and c by 0.33%.", "The integral of the spin density's size, which is 0.17 μB per atom, changes by −3.10% when squeezed and by +2.90% when stretched, so d ln m/d ln V is 1.50. The net moment changes by −0.004 and −0.001 μB per formula unit.", "The remaining notes are on the crystal's structure and ground state.", "Only some starts reach its moments, and DFT often gives such a metal moments that the real one lacks, so this one's may not be real."]}, "run_times": {"this_property": ["r²SCAN relaxation in a fixed cell, 5 runs (16 atoms, 200 k-points, spin-polarised): from 34 s (1 step) to 83 s (3 steps) on 16 vCPUs (AMD EPYC), summing to 4.4 min."]}}